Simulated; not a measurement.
{"formula": "Ba4In2Te2S5", "space_group": "P4/mbm", "property": "vacancy", "of": {"defect": "Ba vacancy", "site": ["Ba", "4g", 0.1576, 0.6576, 0], "charge": 0}, "method": {"name": "r²SCAN+rVV10 supercell, relaxed in a fixed cell", "program": "dft", "known_error": "In 25 pure metals the vacancy's energy was 0.3 eV from the measured one on average and up to 1.1 eV off, and five vacancies other than O's in compounds with a gap were 0.2 to 1.1 eV too low; no alloy or metallic compound was checked, and of magnetic compounds only two oxides, whose O vacancies were 0.3 and 0.9 eV too high."}, "notes": ["It is in a supercell of 78 atoms that repeats every 11.8 Å.", "In the compound the chemical potential of Ba is at most its element's, and wherever it is lower, the vacancy costs less by as much.", "Only the neutral defect was calculated, though in a crystal with a gap a charged one may cost less.", "An element's sites are numbered in the order in which the structure lists them.", "The values leave out spin–orbit coupling.", "The remaining notes are on the crystal's structure and ground state.", "The gap in r²SCAN+rVV10 is typically 20 to 30% too narrow, by our tests.", "With spin–orbit coupling a gap in r²SCAN+rVV10 is usually too narrow, so it needn't be nearer the real one than the gap without."], "structure": {"cell": {"a": 8.37, "c": 11.042}, "sites": [["Ba", "4e", 0, 0, 0.2815], ["Ba", "4g", 0.1576, 0.6576, 0], ["In", "4f", 0, 0.5, 0.3396], ["Te", "4h", 0.185, 0.685, 0.5], ["S", "2a", 0, 0, 0], ["S", "8k", 0.3433, 0.8433, 0.1952]], "relaxed_in": "r²SCAN+rVV10", "starting_structure": "a calculated one from the Materials Project"}, "values": {"formation_energy_with_its_atom_put_in_its_element_eV": 6.85, "element_as": "bcc Ba (space group Im-3m)", "change_of_net_moment_muB": 0.0}, "ground_state": {"method": "r²SCAN+rVV10", "program": "dft", "energy_above_hull_meV_per_atom": 0, "magnetic_order": "none"}, "notes_on_the_results": {"notes": ["Of the sites that DFT relaxed, the cheapest is Ba2. With no atom moved, it would take 7.89 eV in a run without spin, and perhaps far less with spin.", "Relaxing moves the nearest atoms: 8 S by between 1.24 Å inwards and 0.36 Å outwards. That counts only the distance from the site, and the whole move is up to 2.40 Å. The distances that shorten by 0.4 Å or more, to under 3.6 Å, are 1 S–S from 3.82 to 2.09 Å and 1 Ba–S from 5.66 to 3.29 Å.", "The crystal's gap in r²SCAN+rVV10 is 2.39 eV, and the vacancy leaves no level deep in it, and no free electrons or holes.", "A learned potential (PET-OMat) gave DFT its first guesses, and found no other low minimum by pushing the atoms around this vacancy. Eight further starting structures for DFT had a new bond between two of the vacancy's anions. One of those gave the lowest form. Also relaxed: Ba2 from a starting structure with bonded anions, 0.30 eV higher (its largest move is S's 1.04 Å and its shortest new contact is S–S at 2.11 Å); Ba1 from a starting structure with bonded anions, 0.35 eV higher (its largest move is S's 2.15 Å and its shortest new contact is S–S at 2.09 Å); Ba2 from its first guess, 0.45 eV higher (its largest move is Ba's 0.34 Å); Ba1 from its first guess, 0.72 eV higher; Ba1 from a starting structure with bonded anions, 0.97 eV higher; Ba2 from a starting structure with bonded anions, 1.49 eV higher; Ba1 from a starting structure with bonded anions, 1.54 eV higher."]}, "run_times": {"this_property": ["The learned potential PET-OMat, relaxations of a supercell with a vacancy (77 atoms, 2 defect positions): 52 s on 16 vCPUs (AMD EPYC).", "r²SCAN+rVV10 relaxation in a fixed cell, 15 runs (4 k-points): from 38 s (77 atoms, 5 steps) to 2.0 min (77 atoms, 13 steps) on 16 vCPUs (AMD EPYC), summing to 17 min.", "r²SCAN+rVV10 single point, 26 runs (77 atoms): from 16 s (4 k-points) to 90 s (4 k-points, spin-polarised) on 16 vCPUs (AMD EPYC), summing to 22 min.", "r²SCAN+rVV10 single point, 2 runs (26 atoms): 22 s (12 k-points) and 22 s (27 k-points) on 4 vCPUs (AMD EPYC).", "Together these used 11 vCPU-hours.", "Its runs, timed or not, include those on the perfect crystal, but not any shared ones behind its element's energy."]}}